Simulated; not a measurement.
{"series": "Ions by the loss of H from M(NtBu)H2, in the gas", "what_changes": "the central atom, M", "about": "These values are gathered from the members' own records, and the series may have further members that aren't given here. A pair of members is compared in the methods that have both. The methods disagree on it if two put it in opposite orders, each by more than any stated margin, and it's otherwise too close to tell if one is within that margin. Signs are counted likewise. A percentage is null where the mean size is within the margin. Agreement between methods doesn't show that they're right.", "quantities": [{"quantity": "the threshold at 0 K of dissociative attachment, with the electron on what is lost, in eV", "methods_and_checks": ["A threshold is the least energy that an electron has to bring for the parts at rest, with no barrier or resonance calculated, and a negative one means that the step gives out energy. Single points in PySCF, in a triple-zeta basis with diffuse functions (quadruple zeta for CCSD(T)), on ωB97X-D3(BJ) structures, with a shared spin–orbit shift and, unless the value is vertical, zero-point energy. A member may never have been made. Each ion has the lowest form that any start reached. Other isomers weren't searched for, and may lie lower. Thresholds of attachment aren't checked against measurements."], "members": [{"member": "e⁻ + Nb(NtBu)H2 → Nb(NtBu)H + H⁻", "ωB97M-V": 2.25, "PBE0-D3(BJ)": 2.25, "r²SCAN-D4": 2.24, "B2GP-PLYP-D3(BJ)": 2.44, "CCSD(T)": 2.3}, {"member": "e⁻ + Ta(NtBu)H2 → Ta(NtBu)H + H⁻", "note": "The methods disagree on the spin of Ta(NtBu)H: the triplet is lower in PBE0-D3(BJ), by up to 0.04 eV. The relaxed Ta(NtBu)H is taken as the singlet in every method. In ωB97M-V, Ta(NtBu)H is a mixture of spins (⟨S²⟩ is 0.61, against 0.00 for a pure singlet), and no energy is corrected for that. Its own record has more doubts.", "ωB97M-V": 2.6, "PBE0-D3(BJ)": 2.69, "r²SCAN-D4": 2.63, "B2GP-PLYP-D3(BJ)": 2.79, "CCSD(T)": 2.59}, {"member": "e⁻ + Mo(NtBu)H2 → Mo(NtBu)H + H⁻", "ωB97M-V": 2.08, "PBE0-D3(BJ)": 2.1, "r²SCAN-D4": 2.06, "B2GP-PLYP-D3(BJ)": 2.31, "CCSD(T)": 2.09}], "agreement": {"margin": 0.05, "all methods": {"on_each_member's_sign": {"agree": 3, "disagree": 0}, "on_each_pair's_order": {"agree": 3, "disagree": 0}}, "PBE0-D3(BJ) against ωB97M-V": {"on_each_member's_sign": {"agree": 3, "disagree": 0}, "on_each_pair's_order": {"agree": 3, "disagree": 0}, "mean_difference": 0.0367, "mean_absolute_difference_as_percent_of_the_mean_size": 1.6, "mean_absolute_difference_in_changes_between_members_as_percent_of_their_mean_size": 17.3}, "r²SCAN-D4 against ωB97M-V": {"on_each_member's_sign": {"agree": 3, "disagree": 0}, "on_each_pair's_order": {"agree": 3, "disagree": 0}, "mean_difference": 0.0, "mean_absolute_difference_as_percent_of_the_mean_size": 0.9, "mean_absolute_difference_in_changes_between_members_as_percent_of_their_mean_size": 9.6}, "B2GP-PLYP-D3(BJ) against ωB97M-V": {"on_each_member's_sign": {"agree": 3, "disagree": 0}, "on_each_pair's_order": {"agree": 3, "disagree": 0}, "mean_difference": 0.203, "mean_absolute_difference_as_percent_of_the_mean_size": 8.8, "mean_absolute_difference_in_changes_between_members_as_percent_of_their_mean_size": 7.7}, "CCSD(T) against ωB97M-V": {"on_each_member's_sign": {"agree": 3, "disagree": 0}, "on_each_pair's_order": {"agree": 3, "disagree": 0}, "mean_difference": 0.0167, "mean_absolute_difference_as_percent_of_the_mean_size": 1.0, "mean_absolute_difference_in_changes_between_members_as_percent_of_their_mean_size": 11.5}}}, {"quantity": "the threshold at 0 K of dissociative ionisation, in eV", "methods_and_checks": ["A threshold is the least energy that an electron has to bring for the parts at rest, with no barrier or resonance calculated, and a negative one means that the step gives out energy. Single points in PySCF, in a triple-zeta basis with diffuse functions (quadruple zeta for CCSD(T)), on ωB97X-D3(BJ) structures, with a shared spin–orbit shift and, unless the value is vertical, zero-point energy. A member may never have been made. Each ion has the lowest form that any start reached. Other isomers weren't searched for, and may lie lower. The check that follows covers only the members that are marked as within it. On 16 measured thresholds of dissociative ionisation (of halomethanes, three hydrides and three carbonyls), ωB97M-V is off by a mean of 0.25 eV (2.1%), which passes the limit of 3% that was set beforehand, as do its trends."], "members": [{"member": "e⁻ + Nb(NtBu)H2 → Nb(NtBu)H⁺ + H + 2 e⁻", "ωB97M-V": 9.52, "PBE0-D3(BJ)": 9.41, "r²SCAN-D4": 9.54, "B2GP-PLYP-D3(BJ)": 9.41, "CCSD(T)": 9.56}, {"member": "e⁻ + Ta(NtBu)H2 → Ta(NtBu)H⁺ + H + 2 e⁻", "ωB97M-V": 9.94, "PBE0-D3(BJ)": 9.75, "r²SCAN-D4": 9.84, "B2GP-PLYP-D3(BJ)": 9.68, "CCSD(T)": 9.85}, {"member": "e⁻ + Mo(NtBu)H2 → Mo(NtBu)H⁺ + H + 2 e⁻", "note": "In the reference determinant of B2GP-PLYP-D3(BJ), Mo(NtBu)H⁺ is a mixture of spins (⟨S²⟩ is 2.32, against 2.00 for a pure triplet), which makes B2GP-PLYP-D3(BJ) less sure.", "ωB97M-V": 9.35, "PBE0-D3(BJ)": 9.16, "r²SCAN-D4": 9.2, "B2GP-PLYP-D3(BJ)": 9.25, "CCSD(T)": 9.27}], "agreement": {"margin": 0.05, "all methods": {"on_each_member's_sign": {"agree": 3, "disagree": 0}, "on_each_pair's_order": {"agree": 3, "disagree": 0}}, "PBE0-D3(BJ) against ωB97M-V": {"on_each_member's_sign": {"agree": 3, "disagree": 0}, "on_each_pair's_order": {"agree": 3, "disagree": 0}, "mean_difference": -0.163, "mean_absolute_difference_as_percent_of_the_mean_size": 1.7, "mean_absolute_difference_in_changes_between_members_as_percent_of_their_mean_size": 13.6}, "r²SCAN-D4 against ωB97M-V": {"on_each_member's_sign": {"agree": 3, "disagree": 0}, "on_each_pair's_order": {"agree": 3, "disagree": 0}, "mean_difference": -0.0767, "mean_absolute_difference_as_percent_of_the_mean_size": 0.9, "mean_absolute_difference_in_changes_between_members_as_percent_of_their_mean_size": 28.8}, "B2GP-PLYP-D3(BJ) against ωB97M-V": {"on_each_member's_sign": {"agree": 3, "disagree": 0}, "on_each_pair's_order": {"agree": 3, "disagree": 0}, "mean_difference": -0.157, "mean_absolute_difference_as_percent_of_the_mean_size": 1.6, "mean_absolute_difference_in_changes_between_members_as_percent_of_their_mean_size": 27.1}, "CCSD(T) against ωB97M-V": {"on_each_member's_sign": {"agree": 3, "disagree": 0}, "on_each_pair's_order": {"agree": 3, "disagree": 0}, "mean_difference": -0.0433, "mean_absolute_difference_as_percent_of_the_mean_size": 0.7, "mean_absolute_difference_in_changes_between_members_as_percent_of_their_mean_size": 22.0}}}, {"quantity": "the threshold at 0 K of dissociative attachment, with the electron on what remains, in eV", "methods_and_checks": ["A threshold is the least energy that an electron has to bring for the parts at rest, with no barrier or resonance calculated, and a negative one means that the step gives out energy. Single points in PySCF, in a triple-zeta basis with diffuse functions (quadruple zeta for CCSD(T)), on ωB97X-D3(BJ) structures, with a shared spin–orbit shift and, unless the value is vertical, zero-point energy. A member may never have been made. Each ion has the lowest form that any start reached. Other isomers weren't searched for, and may lie lower. Thresholds of attachment aren't checked against measurements."], "members": [{"member": "e⁻ + Nb(NtBu)H2 → Nb(NtBu)H⁻ + H", "note": "The doublet of Nb(NtBu)H⁻ lies too close to its quartet to be sure of its spin.", "ωB97M-V": 2.2, "PBE0-D3(BJ)": 2.06, "r²SCAN-D4": 2.14, "B2GP-PLYP-D3(BJ)": 2.31, "CCSD(T)": 2.21}, {"member": "e⁻ + Ta(NtBu)H2 → Ta(NtBu)H⁻ + H", "note": "In the reference determinant of CCSD(T), Ta(NtBu)H⁻ is a mixture of spins (⟨S²⟩ is 0.96, against 0.75 for a pure doublet), which makes CCSD(T) and B2GP-PLYP-D3(BJ) less sure.", "ωB97M-V": 2.24, "PBE0-D3(BJ)": 2.26, "r²SCAN-D4": 2.33, "B2GP-PLYP-D3(BJ)": 2.37, "CCSD(T)": 2.13}, {"member": "e⁻ + Mo(NtBu)H2 → Mo(NtBu)H⁻ + H", "note": "The methods disagree on the spin of Mo(NtBu)H⁻: the quintet is lower in PBE0-D3(BJ) and r²SCAN-D4, by up to 0.15 eV. The relaxed Mo(NtBu)H⁻ is taken as the triplet in every method. In the reference determinant of B2GP-PLYP-D3(BJ), Mo(NtBu)H⁻ is a mixture of spins (⟨S²⟩ is 2.41, against 2.00 for a pure triplet), which makes B2GP-PLYP-D3(BJ) less sure.", "ωB97M-V": 1.94, "PBE0-D3(BJ)": 2.05, "r²SCAN-D4": 2.14, "B2GP-PLYP-D3(BJ)": 2.0, "CCSD(T)": 1.88}], "agreement": {"margin": 0.05, "all methods": {"on_each_member's_sign": {"agree": 3, "disagree": 0}, "on_each_pair's_order": {"agree": 1, "disagree": 1, "too_close_to_tell": 1}}, "PBE0-D3(BJ) against ωB97M-V": {"on_each_member's_sign": {"agree": 3, "disagree": 0}, "on_each_pair's_order": {"agree": 1, "disagree": 0, "too_close_to_tell": 2}, "mean_difference": -0.00333, "mean_absolute_difference_as_percent_of_the_mean_size": 4.2, "mean_absolute_difference_in_changes_between_members_as_percent_of_their_mean_size": 83.3}, "r²SCAN-D4 against ωB97M-V": {"on_each_member's_sign": {"agree": 3, "disagree": 0}, "on_each_pair's_order": {"agree": 1, "disagree": 0, "too_close_to_tell": 2}, "mean_difference": 0.0767, "mean_absolute_difference_as_percent_of_the_mean_size": 5.5, "mean_absolute_difference_in_changes_between_members_as_percent_of_their_mean_size": 86.7}, "B2GP-PLYP-D3(BJ) against ωB97M-V": {"on_each_member's_sign": {"agree": 3, "disagree": 0}, "on_each_pair's_order": {"agree": 2, "disagree": 0, "too_close_to_tell": 1}, "mean_difference": 0.1, "mean_absolute_difference_as_percent_of_the_mean_size": 4.7, "mean_absolute_difference_in_changes_between_members_as_percent_of_their_mean_size": 23.3}, "CCSD(T) against ωB97M-V": {"on_each_member's_sign": {"agree": 3, "disagree": 0}, "on_each_pair's_order": {"agree": 2, "disagree": 0, "too_close_to_tell": 1}, "mean_difference": -0.0533, "mean_absolute_difference_as_percent_of_the_mean_size": 2.8, "mean_absolute_difference_in_changes_between_members_as_percent_of_their_mean_size": 40.0}}}]}